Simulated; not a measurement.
{"material": "amorphous Si₉₄B₆ oxide", "nominal_atomic_percent": {"B": 2.02, "O": 66.33, "Si": 31.65}, "how_its_cells_were_made": "The learned potential PET-MAD-S 1.6 cooled 6 melts of about 101 atoms (starting temperature 4500 K) at 120 K/ps, with its pressure corrected to DFT's, to 45% of their starting temperature, and then to 300 K in a few ps. VASP, in r²SCAN+rVV10 without spin, then relaxed each glass's atoms and volume at 0 K. Springs kept the hot anions from pairing. So fast a quench leaves more disorder than a real glass has, and the composition may really crystallise or unmix.", "cell": "Number 1 of 6. One cell's values scatter about the glass's.", "atoms_in_the_cell": {"B": 2, "O": 67, "Si": 32}, "structure": {"method": "A learned potential's quench, last relaxed in r²SCAN+rVV10 by our DFT code.", "cubic_cell_side_angstrom": 11.565, "positions_angstrom": {"B": [[1.86, 9.11, 2.37], [7.14, 6.4, 5.53]], "O": [[3.8, 6.8, 10.36], [3.25, 0.87, 0.86], [4.82, 8.77, 9.03], [4.24, 5.29, 5.3], [9.74, 4.83, 2.53], [10.69, 7.46, 9.61], [3.55, 10.25, 10.93], [10.11, 0.5, 11.3], [4.69, 1.74, 6.0], [10.04, 7.36, 3.08], [10.6, 6.4, 0.51], [2.12, 5.86, 0.5], [1.32, 11.13, 6.49], [8.06, 0.87, 9.58], [2.32, 7.86, 2.16], [10.62, 6.38, 5.59], [3.27, 10.77, 8.37], [5.94, 0.21, 4.25], [10.31, 11.36, 5.78], [10.92, 9.9, 10.08], [11.0, 3.99, 4.85], [10.75, 9.83, 1.02], [4.79, 7.45, 3.89], [3.04, 5.55, 3.01], [5.72, 2.78, 3.88], [5.79, 1.91, 8.49], [1.65, 2.41, 2.34], [8.29, 7.21, 11.3], [9.98, 8.78, 5.35], [6.9, 5.07, 5.7], [11.49, 4.85, 7.49], [2.41, 5.13, 7.08], [6.26, 7.32, 6.05], [4.22, 3.12, 1.77], [6.86, 4.67, 11.08], [10.59, 2.4, 2.86], [10.49, 2.12, 9.35], [1.36, 3.11, 8.71], [1.15, 11.2, 11.4], [2.55, 10.14, 1.81], [9.81, 10.46, 3.39], [11.47, 1.8, 6.95], [6.92, 3.24, 1.63], [1.54, 5.62, 9.51], [8.72, 2.75, 11.26], [8.19, 6.84, 4.8], [1.05, 9.28, 8.36], [3.63, 1.23, 3.51], [0.22, 0.21, 2.25], [5.62, 11.21, 9.72], [7.89, 10.25, 5.14], [9.15, 4.34, 6.65], [1.42, 8.01, 10.6], [9.0, 5.51, 9.83], [1.0, 0.46, 8.88], [8.51, 3.38, 4.29], [6.21, 2.02, 11.01], [0.54, 5.89, 2.57], [6.46, 0.03, 6.82], [4.58, 6.15, 7.98], [3.6, 7.61, 6.19], [5.26, 9.63, 5.47], [0.71, 9.33, 3.1], [6.4, 6.75, 9.6], [7.2, 2.54, 6.4], [0.7, 1.21, 4.56], [5.58, 5.15, 2.92]], "Si": [[2.63, 11.0, 0.45], [1.67, 10.78, 8.04], [4.33, 10.25, 9.5], [11.14, 10.83, 11.36], [9.48, 10.25, 4.95], [0.26, 8.64, 9.63], [0.17, 0.57, 5.92], [0.3, 1.89, 8.51], [3.18, 1.92, 2.09], [0.41, 1.6, 3.02], [5.62, 3.59, 2.5], [9.76, 6.7, 10.71], [2.22, 6.58, 10.63], [9.72, 7.34, 4.68], [6.02, 1.59, 6.94], [6.42, 1.06, 9.72], [10.6, 4.87, 6.17], [7.53, 6.0, 10.44], [1.34, 4.67, 8.22], [7.91, 3.81, 5.74], [11.14, 10.32, 2.5], [4.41, 5.87, 3.78], [3.68, 6.02, 6.65], [6.41, 10.77, 5.42], [10.58, 6.15, 2.12], [4.94, 1.47, 4.41], [4.89, 7.15, 9.22], [4.97, 8.06, 5.4], [9.34, 1.55, 10.34], [1.99, 6.29, 2.05], [7.2, 3.17, 0.04], [9.96, 3.66, 3.63]]}}, "density": {"method": "The volume that VASP's r²SCAN+rVV10 gave after the learned potential's quench.", "known_error": "It was 4% from the measured density (root mean square) in 45 oxide glasses and dense films.", "g_per_cm3": 2.14}, "thermal_conductivity": {"method": "Calculated by the harmonic theory of Allen and Feldman, in r²SCAN+rVV10 without spin, by our plane-wave PAW DFT code. That relaxed the cell's atoms again at its volume, to 0.003 eV/Å, and found its force constants by perturbation theory, at 500 eV and Γ. They were interpolated to 4×4×4 wavevectors, with the long-ranged forces of the Born charges. A mode's diffusivity sums its couplings to the others by the heat flux, and we gave that sum's delta function a Gaussian's standard deviation of 1.5 meV, which is four spacings of the lower half of the modes. The modes have Bose–Einstein statistics, and the structure is frozen at every temperature. Anharmonicity, the long free paths of sound waves, any electrons' heat and a film's interfaces are left out.", "known_error": "It usually reads low, and it failed its check on films. For about 55 bulk oxide glasses at room temperature, it gave a median 0.8 of the measured value, and 0.65 to 1.1 for eight in ten. About a quarter of those were measured as diffusivities, which we multiplied by our own heat capacities. For 19 oxide and nitride films the median was 0.8 too, but that range was 0.5 to 1.6, and it predicted the changes between one laboratory's films no better than assuming none. In–Zn and In–Ga–Zn oxides read 0.45 to 0.75, and no oxide of Hf or Zr could be checked. Other temperatures are nearly unchecked, and the cold values can be much lower still, as Si₃N₄'s was at 100 K.", "at_300_k_w_per_m_k": 0.876, "along_x_y_and_z_at_300_k_w_per_m_k": [0.956, 0.934, 0.738], "by_temperature_w_per_m_k": {"100 K": 0.44, "150 K": 0.607, "200 K": 0.724, "250 K": 0.81, "300 K": 0.876, "400 K": 0.968, "500 K": 1.03, "600 K": 1.06}}, "dielectric_response": {"method": "Perturbation theory in r²SCAN+rVV10 by our DFT code, on a shifted 2×2×2 mesh, with the ions' part from the harmonic modes at Γ. One soft mode can dominate that part in a cell.", "known_error": "These weren't themselves checked against measurements. In 356 oxide cells both constants were a median 2% above those of a method in VASP, whose static constant erred by about 25% against measured oxides. That one was 1.6 to 1.8 times too high for five of nine films with much La or Zr, and only 0.4 to 0.6 of the four highest measured constants, those of Nb₂O₅, SrTa₂O₆, LaLuO₃ and a bismuth borate.", "electronic_dielectric_constant": 2.1, "static_dielectric_constant": 3.59, "mean_born_charges_e": {"B": 2.19, "O": -1.58, "Si": 3.17}}, "run_times": ["r²SCAN+rVV10 relaxation, perturbation theory with a field and Allen–Feldman sums in our DFT code (101 atoms): 471 s on 16 vCPUs (AMD EPYC)."]}